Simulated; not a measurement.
{"fragment": "CH3", "formula": "CH3", "face": "Cu(111)", "about": "Part of a network of reactions for the thermal atomic layer deposition of Cu on itself. The slab was cut from the crystal at rev-vdW-DF2's lattice (a = 3.608 Å), and is 6.2 Å thick, with its lowest 50% of atoms held. In rev-vdW-DF2's tests of this slab with Cl, CO and an adatom, a finer k-mesh than the energies' moved an energy of adsorption by up to 0.02 eV (1.4%), a wider cell (where the site was the same) by 0.03 eV (2.2%), and more held layers by 0.04 eV (3.0%), where the percentages are of those energies' mean size.", "method": "Plane-wave PAW DFT. rev-vdW-DF2 made the structures and vibrations, from starts that learned potentials proposed, and r²SCAN+rVV10, optB88-vdW and RPBE are single points on those structures. optB88-vdW is close kin to rev-vdW-DF2, so their agreement shows little, and RPBE has no dispersion, so it binds large fragments too weakly. A star marks what is adsorbed. Each fragment is alone in its cell on a clean face, where a film that grows is crowded and rough. Energies are electronic, with no zero-point energy unless they say so. The slab is Cu64, with its lowest 32 atoms held, in a cell of 0.90 nm² by 22.5 Å, with a dipole correction. Its k-mesh is 2×2 shifted for structures and 4×4 shifted for energies, which are extrapolated from a Gaussian smearing of 0.2 eV. Each energy had a search for lower electronic states. rev-vdW-DF2's also tested for a magnet, and the other methods have spin only where it found one. Free molecules and solids were relaxed in rev-vdW-DF2 too, in cells and meshes of their own, and each method has one cutoff for them and the slab. Atoms count as bonded within 1.22 times the sum of their covalent radii plus 0.1 Å, and hollows of different stacking aren't told apart. Wavenumbers are with the slab held still, so by the reduced mass the stretch of a bond to one of its atoms is too low, by up to about half where that atom is much the lighter.", "search": "The learned potential PET-MAD relaxed 32 starts, which were made by docking it at random sites. It then tried 16 changes to the lowest. Another learned potential relaxed 96 more starts. DFT relaxed 2 of the proposed structures.", "known_errors": ["Against 9 binding energies of H, O and small molecules on Ru, Rh and Ir, derived from measurements, the mean absolute error was 0.33 eV (29% of the mean size) in rev-vdW-DF2, 0.49 (43%) in r²SCAN+rVV10, 0.33 (29%) in optB88-vdW and 0.29 (25%) in RPBE. In rev-vdW-DF2, all of them were too strong. RPBE's error is mostly that of NH₃ and two alkanes, which it binds too weakly or not at all. In rev-vdW-DF2, 7 differences between them of over 0.2 eV (0.61 on average) were 25% off, and 100% had the right sign. So rev-vdW-DF2 missed our pass mark (0.2 eV and 25%, with differences under 50% off and 85% right in sign). Trends between faces are barely tested. No measured case had a halogen, a precursor or a large ligand, or was on Mo or a compound.", "A random 75 early fragments were searched again, about three times as hard and from another seed. In rev-vdW-DF2 that found a state over 0.1 eV lower (3% of a mean formation energy) in 6 of them, by at most 0.8 eV. The larger ones among them had had about 50 to 65 starts on PET-MAD, where later ones have 112."], "adsorption_energy_eV": {"reaction": "CH3(g) → CH3*", "unpaired_electrons_in_the_gas": 1, "rev-vdW-DF2": -1.63, "r²SCAN+rVV10": -1.7, "optB88-vdW": -1.55, "RPBE": -1.05, "range": "0.65 eV, 44% of their mean size (0.15 eV without RPBE)", "signs": "agree"}, "formation_energy_eV": {"reaction": "CH4(g) → CH3* + 0.5 H2(g)", "rev-vdW-DF2": 0.83, "r²SCAN+rVV10": 0.65, "optB88-vdW": 0.86, "RPBE": 1.32, "range": "0.67 eV, 73% of their mean size (0.21 eV without RPBE)", "signs": "agree"}, "desorption": {"about": "Whole, by detailed balance with an ideal gas, assuming that every collision sticks with no barrier, on 15 sites a nm². It may react sooner. The adsorbate's atoms vibrate harmonically on a rigid slab, with imaginary modes and those under 50 cm⁻¹ raised to that, which understates the entropy of what is loosely bound.", "°C": [200, 300, 400], "rev-vdW-DF2_zero_point_change_on_adsorbing_eV": 0.11, "free_energy_of_adsorption_at_10_Pa_eV": {"rev-vdW-DF2": [-0.43, -0.19, 0.04], "r²SCAN+rVV10": [-0.49, -0.26, -0.02], "optB88-vdW": [-0.35, -0.11, 0.12], "RPBE": [0.15, 0.39, 0.62]}, "log10_rate_constant_per_s": {"rev-vdW-DF2": [-0.2, 2.6, 4.5], "r²SCAN+rVV10": [-0.9, 2.0, 4.1], "optB88-vdW": [0.6, 3.3, 5.1], "RPBE": [5.9, 7.7, 8.9], "range": [6.8, 5.7, 4.8], "range_without_RPBE": [1.5, 1.3, 1.0]}}, "in_rev-vdW-DF2": {"bonded": "C to 3 Cu", "bonds_to_the_slab_Å": {"C1–Cu(s)": [2.23, 2.23, 2.24]}, "own_bonds_Å": {"C1–H2": 1.11, "C1–H3": 1.11, "C1–H4": 1.11}, "bader_charge_e": -0.3, "bader_charges_e": {"C1": -0.38, "H2": 0.03, "H3": 0.03, "H4": 0.03}, "work_function_eV": {"clean": 5.02, "with_it": 4.67}, "d_band_centre_of_the_bonded_atoms_when_clean_eV": -2.44, "largest_move_of_a_slab_atom_Å": 0.06, "wavenumbers_cm-1": "137 143 280 315 529 538 1161 1354 1355 2860 2919 2922", "structure_Å": "C1 0.00 0.00 1.75; H2 0.88 -0.51 2.18; H3 -0.88 -0.51 2.18; H4 0.00 1.02 2.18; Cu(s) 1.26 -0.73 0.05; Cu(s) 0.01 1.46 0.06; Cu(s) -1.26 -0.73 0.06"}, "run_times": ["a search for a fragment's poses with the learned potential PET-MAD (68 atoms): 76 s on 16 vCPUs (AMD EPYC).", "relaxations with a learned potential, and not DFT (68 atoms): 13 s on one shared H100.", "rev-vdW-DF2 relaxation of a slab, 3 runs (64 to 68 atoms): 33 to 67 s each on 16 vCPUs (AMD EPYC, Intel Xeon).", "rev-vdW-DF2 single point on a slab, with a search for lower electronic states, 3 runs (64 to 68 atoms): 61 to 339 s each on 16 vCPUs (AMD EPYC, Intel Xeon).", "r²SCAN+rVV10 single point on a slab, with a search for lower electronic states, 2 runs (64 to 68 atoms): 156 to 208 s each on 16 vCPUs (AMD EPYC, Intel Xeon).", "optB88-vdW single point on a slab, with a search for lower electronic states, 2 runs (64 to 68 atoms): 51 to 186 s each on 16 vCPUs (AMD EPYC, Intel Xeon).", "RPBE single point on a slab, with a search for lower electronic states, 2 runs (64 to 68 atoms): 42 to 99 s each on 16 vCPUs (AMD EPYC, Intel Xeon).", "rev-vdW-DF2 force constants of an adsorbate by finite differences in the DFT code (68 atoms): 660 s on 16 vCPUs (Intel Xeon)."]}